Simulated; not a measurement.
{"formula": "Sr2YCu2CrO8", "space_group": "P4/mmm", "property": "relaxed structure and formation energy", "method": {"name": "r²SCAN+U (U = 3 eV on Cu and 1 eV on Cr)", "program": "dft", "known_error": "On oxides, oxysalts and halides of mono- and divalent Cu in our tests, each left out of the fit of its elements' energies, it missed measured formation enthalpies by 0.02 eV per atom on average. Its competing phases and elements may have used any of our builds. Put on one zero, their energies agreed within 0.13 meV per atom in nine of ten, but about one magnetic run in fifty ended in another state."}, "notes": ["A learned potential took the relaxation's first steps, and DFT finished it. No distortion of lower symmetry was looked for, except any that an order of spins or orbitals brings, so the crystal may be unstable against one.", "The hull is built from a list of measured and predicted phases of these elements, in the same method. Most of those were relaxed by a learned potential and then loosely by DFT, which in a few left the potential's cell as it was.", "The energies of the metals with a U, and of O₂, F₂ and Cl₂, each have a shift that is fitted to measured formation enthalpies.", "A label such as O1 counts that element's sites, in the structure's order.", "Our list of phases has no other structure of this formula, so none was compared.", "Its gap is called direct or indirect in the zone of the magnetic cell, which is twice as large as the crystal's primitive cell and folds its bands.", "In our tests on ten oxides and oxychlorides of divalent Cu, the gap in r²SCAN with a U missed measured ones by 0.4 eV on average, and was from 1.0 too narrow to 0.4 too wide.", "r²SCAN+U can choose the wrong magnetic order, or give one to a crystal that really has none."], "caution": "Some of these results are doubtful; see the notes after them.", "structure": {"cell": {"a": 3.848, "c": 11.027}, "sites": [["Sr", "2g", 0, 0, 0.3221], ["Y", "1a", 0, 0, 0], ["Cu", "2h", 0.5, 0.5, 0.1429], ["Cr", "1d", 0.5, 0.5, 0.5], ["O", "2e", 0, 0.5, 0.5], ["O", "2h", 0.5, 0.5, 0.3412], ["O", "4i", 0, 0.5, 0.1301]], "relaxed_in": "r²SCAN+U (U = 3 eV on Cu and 1 eV on Cr)", "before_relaxation": {"source": "a calculated one from the Alexandria database", "space_group": "P4/mmm", "cell": {"a": 3.845, "c": 11.552}, "sites": [["Sr", "2g", 0, 0, 0.3349], ["Y", "1a", 0, 0, 0], ["Cu", "2h", 0.5, 0.5, 0.1556], ["Cr", "1d", 0.5, 0.5, 0.5], ["O", "2e", 0, 0.5, 0.5], ["O", "2h", 0.5, 0.5, 0.3335], ["O", "4i", 0, 0.5, 0.1235]]}}, "values": {"formation_energy_eV_per_atom": -2.334, "energy_above_hull_meV_per_atom": 71, "band_gap_eV": 0.29, "gap_is_direct": true, "least_direct_gap_eV": 0.29, "density_g_per_cm3": 5.81, "volume_Å3_per_atom": 11.66, "magnetic_order": "antiferromagnetic", "kind_of_order_is_decided_in_this_method": true, "net_moment_μB_per_formula_unit": 0.0, "dimensions_of_bonding": 3, "is_polar": false, "nearest_neighbours_Å": {"Cr–O": 1.75, "Cu–O": 1.93, "Y–O": 2.4, "Sr–O": 2.73}, "neighbours": {"Sr": "12 O (4 at 2.73, 4 at 2.75 and 4 at 2.86 Å) [SrO₁₂ cuboctahedron]", "Y": "8 O at 2.40 Å [YO₈ cube]", "Cu": "5 O (4 at 1.93 and 1 at 2.19 Å) [CuO₅ square pyramid]", "Cr": "6 O (2 at 1.75 and 4 at 1.92 Å) [CrO₆ octahedron]", "O1": "2 Cr at 1.92 Å (180° apart) and 4 Sr at 2.75 Å", "O2": "1 Cr at 1.75 Å, 1 Cu at 2.19 Å (Cr–O–Cu 180°) and 4 Sr at 2.73 Å", "O3": "2 Cu at 1.93 Å (172° apart), 2 Y at 2.40 Å and 2 Sr at 2.86 Å"}, "shortest_distances_of_other_pairs_Å": {"Y–Cu": 3.14, "Cu–Cu": 3.15, "Sr–Cr": 3.35, "Sr–Cu": 3.36, "Sr–Y": 3.55, "Sr–Sr": 3.85, "Y–Y": 3.85, "Cr–Cr": 3.85, "Cu–Cr": 3.94}, "lowest_mixture_of_other_formulas": [{"formula": "Sr3Cr2O8", "space_group": "C2", "share_of_atoms": 0.464, "formation_energy_eV_per_atom": -2.668, "structure_is_from": "the Materials Project"}, {"formula": "CuO", "space_group": "C2/c", "share_of_atoms": 0.214, "formation_energy_eV_per_atom": -0.813, "structure_is_from": "the Materials Project"}, {"formula": "Y2O3", "space_group": "Ia-3", "share_of_atoms": 0.179, "formation_energy_eV_per_atom": -3.96, "structure_is_from": "the Materials Project"}, {"formula": "SrCuO2", "space_group": "Cmcm", "share_of_atoms": 0.143, "formation_energy_eV_per_atom": -1.993, "structure_is_from": "the Materials Project"}], "energy_above_that_mixture_meV_per_atom": 71}, "notes_on_the_results": {"notes": ["Through its 12 O, Sr shares faces with 5 Sr, 1 Y, 4 Cu and 4 Cr, and corners with 8 Sr and 4 Y. Through its 8 O, Y shares faces with 2 Sr, edges with 4 Y and 8 Cu, and corners with 8 Sr. Through its 5 O, Cu shares faces with 4 Sr, edges with 4 Y, and corners with 4 Cu (Cu–O–Cu 172°) and 1 Cr. Through its 6 O, Cr shares faces with 8 Sr, and corners with 2 Cu and 4 Cr (Cr–O–Cr 180°).", "The formation energy is relative to fcc Sr (ferromagnetic in r²SCAN, unlike the real metal; the moments lower that metal by about 8 meV per Sr atom), hcp Y (ferromagnetic in r²SCAN, unlike the real metal; the moments lower that metal by about 40 meV per Y atom), Cu's fitted energy, Cr's fitted energy and O₂'s fitted energy.", "Against the structure on which the magnetic orders were first compared, the lowest one's relaxation strains the crystal by up to 2.6% and shifts atoms by up to 0.09 Å.", "Occupations of the d shells' natural orbitals, out of 1 for each spin, with U = 1 eV on Cr and 3 eV on Cu: Cu, majority 1.00 × 3, 0.98, 0.97 and minority 1.00, 0.99 × 2, 0.97, 0.43; Cr, majority 0.97, 0.49, 0.42 × 2, 0.38 and minority 0.42, 0.36, 0.31 × 2, 0.24.", "The electrons with a U may settle in several states, and this is the lowest that a search found in this cell."]}, "run_times": {"relaxation_and_ground_state": ["The learned potential PET-OMat, first guess at the structure, which DFT may not use (14 atoms): 8 s on 4 vCPUs (Intel Xeon).", "r²SCAN+U single point (14 atoms, 50 k-points, spin-polarised): 45 s on 4 vCPUs (Intel Xeon).", "r²SCAN+U search for the lowest filling of the orbitals, 2 runs (spin-polarised, light settings): 24 s (28 atoms, 9 k-points) and 3.9 min (14 atoms, 16 k-points) on 4 vCPUs (Intel Xeon).", "r²SCAN+U single point, 14 runs: from 17 s (14 atoms, 50 k-points, spin-polarised) to 52 s (14 atoms, 128 k-points, spin-polarised, light settings) on 4 vCPUs (Intel Xeon), summing to 8.4 min.", "r²SCAN+U single point, 15 runs (28 atoms, spin-polarised): from 11 s (60 k-points, light settings) to 53 s (128 k-points) on 16 vCPUs, summing to 7.2 min.", "r²SCAN+U relaxation, 7 runs (spin-polarised): from 27 s (14 atoms, 486 k-points, 2 steps) to 2.6 min (28 atoms, 135 k-points, 13 steps) on 16 vCPUs (Intel Xeon), summing to 12 min.", "r²SCAN+U single point with band energies, 3 runs (28 atoms, 128 k-points, spin-polarised): from 31 s (bands at 19 k-points) to 89 s (bands at 58 k-points) on 16 vCPUs (Intel Xeon), summing to 2.9 min.", "Together these used 6.7 vCPU-hours."]}}